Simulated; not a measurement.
{"material": "amorphous SiO₂/largely crystalline HfO₂ with an oxide layer of 50% Ba and 50% Ca", "family": "dipole layers between amorphous silica and largely crystalline hafnia", "design": {"dopant": "Ca", "codopant": "Ba", "share": 50}, "added_cations_1e14_per_cm2": {"Ba": 3.63, "Ca": 3.63}, "method": "Learned potentials made this structure. NEP89 quenched the two films, and PET-MAD relaxed them, and then, with every mass set to 25 u, melted the middle of the stack at 5000 K, held it at 3200 K for 4.5 ps, cooled it to 1400 K in 9 ps and then to 100 K, and relaxed it. r²SCAN at 500 eV (PAW, Γ point, dipole correction) then relaxed it for up to 12 steps, towards 0.12 eV/Å. Atoms tagged 0 stayed where the potentials put them, and those tagged 2 moved as one body. The undoped stacks' and crystalline oxides' values were calculated beforehand in the DFT code, with the same PAW files. A threshold shift is the vacuum step of a blank, which is the same stack with a layer of HfO₂, less this stack's.", "check_against_measurements": "This method missed its check: for six elements, differences between mean shifts were 0.32 V off, where 0.25 was allowed and predicting no change gives 0.44. That supports a large change's direction, and not its size. The other quantities are unchecked. No measured shift was compared for Ba. No measured shift was compared for Ca.", "limits": "There is no silicon channel, gate metal or fixed charge, and the layer was put at the interface by hand. The potentials have no explicit long-range electrostatics. PET-MAD's energies favour large dipoles more than r²SCAN's do, so it probably exaggerates differences between layers. The slab's free faces can set its gap. The melt's height is fixed by an assumed volume for each oxide, which the added thickness mostly repeats.", "note": "This is one small glass. Its step scatters from glass to glass by 0.6 to 1.2 V, depending on the layer, so only the mean of many is a prediction. A state's shares are as the DFT code divides it among the atoms, and another division would give other shares.", "zero_of_the_shifts": "The blank only adds HfO₂ to HfO₂, which should shift nothing, yet its vacuum step lies 0.26 ± 0.05 V from that of the stack with no layer, for an unknown cause. So the zero of these shifts is unsure by about that much, and those from the blank were mostly more negative than the measured ones.", "threshold_shift_of_all_cells_V": {"mean": -1.093, "standard_error": 0.077, "cells": 128, "mean_from_the_stack_with_no_layer": -0.828}, "r2SCAN": {"vacuum_step_hafnia_less_silica_eV": -0.644, "slab_gap_eV": 3.745, "highest_filled_state_shares": {"O": 0.88, "Si": 0.0, "Hf": 0.01, "Ca": 0.04, "Ba": 0.06}, "lowest_empty_state_shares": {"O": 0.39, "Si": 0.0, "Hf": 0.61, "Ca": 0.0, "Ba": 0.0}, "threshold_shift_V": -1.058, "largest_force_left_eV_per_angstrom": 0.16, "dopants": {"Ba": {"effective_coordination_number": 5.54, "oxygen_bond_angstrom": 2.716, "share_of_its_oxygens_on_Si": 0.61, "share_of_its_oxygens_on_Hf": 0.39}, "Ca": {"effective_coordination_number": 5.46, "oxygen_bond_angstrom": 2.382, "share_of_its_oxygens_on_Si": 0.33, "share_of_its_oxygens_on_Hf": 0.61}}, "Si_O_Si_bridges": 44, "oxygens_on_one_Si": 8, "O_O_bonds": 0}, "structure_from_the_learned_potentials": {"cell_angstrom": [10.5, 10.5, 29.0], "elements": "O O O O O Si Si Si Si O Si Si O O O O O O O O Si Si O O Si Si O O O O Si O O Si Si O O Si O O Si Si Si Si O Si O O O O O O Si Si O O O Si O O O O O Si O O O O O Si O O Hf O Hf Hf Hf Hf O O O O O O O O O O O Hf O O O O O O O O O O O O O O Hf Hf Hf O O O O O Hf Hf Hf O O O O O Hf Hf Hf Hf Hf Hf O Hf O Hf Hf O O O O O Hf Hf O O Hf O O O Ca Ba O Ba Ca Ba O Ca O Ca O Ba O O O O", "tags": "0110100111100100111001010110001111000011111110111000011100000000001110012211112111212112212221211212122112122121212112121221222211221111212221121111111111111111", "positions_angstrom": [[1.5, 6.109, 8.556], [0.147, 2.163, 11.302], [0.503, 10.035, 11.167], [9.453, 1.032, 5.229], [2.91, 7.55, 12.242], [4.208, 8.184, 6.234], [9.647, 2.476, 6.024], [10.322, 7.843, 14.103], [2.776, 7.082, 13.791], [4.081, 9.307, 10.791], [8.069, 4.694, 9.439], [3.072, 6.487, 8.422], [7.533, 4.379, 7.925], [1.221, 6.915, 14.272], [8.498, 3.562, 5.61], [2.8, 2.696, 7.548], [2.193, 1.288, 9.875], [2.079, 0.944, 12.641], [6.919, 5.38, 10.344], [9.347, 2.106, 7.587], [7.524, 4.675, 6.339], [1.318, 0.962, 11.25], [7.769, 8.031, 7.668], [4.893, 4.576, 11.982], [6.704, 9.218, 7.698], [0.001, 6.686, 8.877], [9.95, 0.897, 16.643], [3.265, 4.152, 5.464], [8.193, 6.123, 5.954], [9.105, 8.671, 5.428], [3.564, 4.291, 12.948], [8.238, 1.439, 12.015], [9.112, 0.758, 9.713], [7.41, 10.499, 11.944], [9.963, 10.041, 5.74], [0.976, 9.902, 5.221], [5.645, 8.907, 6.512], [2.952, 1.328, 8.413], [6.111, 0.389, 10.935], [3.933, 3.051, 13.918], [9.968, 8.788, 11.237], [4.086, 7.663, 11.132], [9.134, 1.979, 10.772], [6.19, 5.598, 11.828], [9.467, 5.525, 9.343], [2.338, 2.895, 5.991], [8.411, 9.339, 11.374], [3.68, 6.76, 9.882], [10.143, 7.741, 12.461], [3.351, 7.867, 7.587], [0.69, 3.065, 5.859], [9.98, 10.101, 7.362], [4.397, 5.188, 6.102], [5.085, 10.222, 9.845], [5.899, 9.081, 9.073], [7.205, 5.286, 13.021], [5.934, 4.643, 5.899], [2.359, 10.478, 5.836], [3.961, 5.355, 7.67], [3.424, 9.337, 5.414], [2.252, 0.192, 7.468], [2.692, 1.472, 5.241], [4.458, 0.77, 8.676], [8.807, 7.499, 6.561], [10.143, 7.243, 7.424], [4.354, 6.725, 5.487], [10.32, 7.909, 9.916], [2.148, 4.326, 12.261], [8.493, 3.324, 10.213], [9.003, 0.622, 8.144], [7.481, 0.161, 7.714], [3.514, 5.651, 14.047], [4.017, 5.041, 23.35], [5.167, 3.29, 23.775], [8.351, 8.562, 19.597], [10.164, 3.004, 16.914], [0.238, 6.718, 18.264], [0.624, 10.264, 17.918], [10.417, 3.299, 23.779], [4.412, 8.835, 18.669], [4.035, 6.53, 19.707], [1.579, 3.389, 20.231], [2.725, 3.297, 23.726], [1.858, 8.222, 17.946], [5.488, 5.041, 21.961], [1.232, 1.698, 18.229], [6.966, 3.29, 20.122], [5.487, 8.543, 21.959], [10.414, 10.298, 23.774], [3.538, 8.726, 16.587], [7.972, 10.297, 23.725], [8.014, 8.546, 21.767], [5.488, 1.544, 21.956], [5.686, 3.957, 16.067], [2.722, 10.294, 23.722], [7.179, 1.27, 17.938], [9.259, 3.115, 18.982], [2.766, 1.549, 21.767], [1.878, 10.215, 19.883], [2.765, 8.548, 21.762], [9.778, 8.521, 17.897], [5.164, 10.293, 23.772], [5.162, 6.791, 23.774], [6.816, 5.319, 18.156], [5.614, 6.938, 18.497], [1.353, 10.299, 22.249], [2.674, 1.795, 19.528], [8.015, 5.045, 21.769], [10.413, 6.796, 23.775], [5.501, 7.128, 11.733], [7.97, 6.8, 23.725], [6.994, 8.5, 18.044], [6.606, 3.293, 22.249], [5.78, 10.356, 18.278], [1.356, 3.3, 22.251], [4.441, 1.114, 18.885], [6.854, 6.949, 20.177], [8.017, 1.549, 21.768], [6.877, 10.229, 20.104], [7.974, 3.297, 23.726], [2.656, 4.99, 19.558], [4.015, 8.542, 23.347], [9.265, 8.546, 23.353], [8.257, 4.929, 19.494], [6.602, 6.793, 22.25], [9.268, 5.046, 23.353], [2.721, 6.798, 23.718], [4.02, 1.543, 23.35], [1.444, 6.795, 20.099], [8.234, 1.52, 19.65], [6.604, 10.294, 22.249], [0.237, 8.548, 21.963], [3.659, 3.543, 18.688], [5.104, 9.978, 16.362], [4.45, 6.896, 16.859], [1.12, 3.167, 15.628], [9.269, 1.548, 23.354], [2.815, 8.32, 19.729], [0.238, 1.552, 21.963], [2.766, 5.043, 21.765], [1.351, 6.797, 22.246], [9.179, 7.057, 14.92], [2.101, 10.224, 16.456], [0.236, 5.047, 21.96], [3.461, 4.346, 16.045], [8.145, 9.578, 15.716], [10.433, 9.389, 14.498], [10.487, 4.494, 13.383], [1.037, 0.864, 14.817], [6.558, 2.96, 14.04], [6.839, 10.296, 13.414], [5.775, 3.154, 18.083], [9.345, 6.721, 19.762], [7.752, 5.392, 15.947], [9.466, 10.417, 19.52], [4.264, 0.106, 13.536], [8.833, 3.466, 15.539], [1.729, 5.381, 17.858], [3.404, 8.318, 14.623], [9.496, 5.241, 17.645]]}, "structure_after_r2SCAN": {"cell_angstrom": [10.5, 10.5, 29.0], "elements": "O O O O O Si Si Si Si O Si Si O O O O O O O O Si Si O O Si Si O O O O Si O O Si Si O O Si O O Si Si Si Si O Si O O O O O O Si Si O O O Si O O O O O Si O O O O O Si O O Hf O Hf Hf Hf Hf O O O O O O O O O O O Hf O O O O O O O O O O O O O O Hf Hf Hf O O O O O Hf Hf Hf O O O O O Hf Hf Hf Hf Hf Hf O Hf O Hf Hf O O O O O Hf Hf O O Hf O O O Ca Ba O Ba Ca Ba O Ca O Ca O Ba O O O O", "tags": "0110100111100100111001010110001111000011111110111000011100000000001110012211112111212112212221211212122112122121212112121221222211221111212221121111111111111111", "positions_angstrom": [[1.5, 6.109, 8.556], [0.16, 2.259, 11.241], [0.575, 10.138, 11.06], [9.453, 1.032, 5.229], [2.971, 7.652, 12.25], [4.208, 8.184, 6.234], [9.647, 2.476, 6.024], [10.615, 8.27, 14.072], [2.994, 7.303, 13.836], [4.069, 9.381, 10.738], [8.075, 4.735, 9.427], [3.072, 6.487, 8.422], [7.533, 4.379, 7.925], [1.453, 7.3, 14.398], [8.498, 3.562, 5.61], [2.8, 2.696, 7.548], [2.174, 1.391, 9.811], [2.209, 1.143, 12.481], [6.969, 5.486, 10.323], [9.347, 2.106, 7.587], [7.524, 4.675, 6.339], [1.339, 1.077, 11.175], [7.769, 8.031, 7.668], [5.045, 4.71, 12.039], [6.704, 9.218, 7.698], [0.017, 6.704, 8.876], [10.52, 1.491, 16.431], [3.265, 4.152, 5.464], [8.193, 6.123, 5.954], [9.105, 8.671, 5.428], [3.67, 4.448, 12.963], [8.279, 1.472, 11.997], [9.104, 0.801, 9.706], [7.485, 10.511, 11.904], [9.963, 10.041, 5.74], [0.976, 9.902, 5.221], [5.645, 8.907, 6.512], [2.952, 1.328, 8.413], [6.189, 0.39, 10.88], [4.026, 3.169, 13.903], [10.084, 8.873, 11.2], [4.091, 7.751, 11.096], [9.145, 2.036, 10.75], [6.269, 5.788, 11.799], [9.488, 5.538, 9.338], [2.338, 2.895, 5.991], [8.512, 9.362, 11.352], [3.663, 6.798, 9.883], [10.421, 7.91, 12.452], [3.351, 7.867, 7.587], [0.69, 3.065, 5.859], [9.98, 10.101, 7.362], [4.397, 5.188, 6.102], [5.119, 10.243, 9.82], [5.905, 9.07, 9.069], [7.312, 5.622, 12.999], [5.934, 4.643, 5.899], [2.359, 10.478, 5.836], [3.961, 5.355, 7.67], [3.424, 9.337, 5.414], [2.252, 0.192, 7.468], [2.692, 1.472, 5.241], [4.458, 0.77, 8.676], [8.807, 7.499, 6.561], [10.143, 7.243, 7.424], [4.354, 6.725, 5.487], [10.371, 7.925, 9.913], [2.296, 4.478, 12.201], [8.45, 3.366, 10.217], [9.003, 0.622, 8.144], [7.481, 0.161, 7.714], [3.629, 5.814, 14.048], [4.763, 5.642, 23.082], [5.913, 3.891, 23.506], [9.123, 9.191, 19.335], [10.409, 3.671, 16.597], [0.93, 7.288, 17.955], [1.311, 10.893, 17.573], [11.163, 3.9, 23.51], [5.106, 9.427, 18.419], [4.733, 7.109, 19.346], [2.261, 3.98, 19.955], [3.471, 3.898, 23.457], [2.617, 8.784, 17.641], [6.234, 5.642, 21.692], [2.083, 2.243, 17.832], [7.672, 3.905, 19.854], [6.233, 9.144, 21.69], [11.16, 10.9, 23.505], [4.248, 9.271, 16.354], [8.718, 10.898, 23.456], [8.76, 9.148, 21.498], [6.234, 2.145, 21.687], [5.915, 4.459, 15.829], [3.469, 10.895, 23.453], [7.825, 1.899, 17.653], [9.925, 3.669, 18.71], [3.513, 2.15, 21.498], [2.566, 10.798, 19.616], [3.511, 9.149, 21.493], [10.522, 9.113, 17.646], [5.91, 10.894, 23.503], [5.908, 7.392, 23.505], [7.481, 5.898, 17.839], [6.377, 7.571, 18.267], [2.099, 10.9, 21.98], [3.352, 2.375, 19.278], [8.762, 5.646, 21.501], [11.159, 7.397, 23.506], [5.545, 7.277, 11.646], [8.717, 7.401, 23.456], [7.717, 9.172, 17.863], [7.352, 3.894, 21.98], [6.442, 10.987, 18.053], [2.102, 3.901, 21.982], [5.155, 1.732, 18.738], [7.631, 7.49, 19.898], [8.763, 2.15, 21.499], [7.582, 10.859, 19.854], [8.72, 3.898, 23.457], [3.345, 5.586, 19.291], [4.761, 9.143, 23.079], [10.012, 9.147, 23.084], [8.937, 5.557, 19.195], [7.348, 7.394, 21.981], [10.015, 5.647, 23.085], [3.467, 7.399, 23.449], [4.766, 2.144, 23.081], [2.151, 7.385, 19.812], [8.895, 2.108, 19.392], [7.35, 10.896, 21.98], [0.983, 9.149, 21.694], [4.311, 4.115, 18.428], [5.682, 10.668, 16.147], [5.644, 7.714, 16.423], [1.352, 3.807, 15.317], [10.015, 2.149, 23.085], [3.495, 8.922, 19.454], [0.985, 2.153, 21.694], [3.512, 5.644, 21.496], [2.097, 7.398, 21.977], [9.364, 7.64, 14.859], [2.72, 10.747, 16.03], [0.983, 5.648, 21.692], [3.602, 4.43, 16.024], [8.564, 10.126, 15.517], [10.813, 9.842, 14.281], [10.606, 5.03, 13.207], [1.447, 1.486, 14.584], [6.744, 3.18, 14.035], [6.921, 10.319, 13.366], [6.413, 3.789, 17.844], [10.076, 7.32, 19.471], [7.538, 6.095, 15.396], [10.171, 11.039, 19.244], [4.405, 0.389, 13.356], [9.005, 4.083, 15.325], [2.48, 5.986, 17.556], [3.799, 8.504, 14.543], [10.227, 5.755, 17.439]]}, "run_times": ["melt and quench of 2 cells with the learned potential PET-MAD, 64 runs (160 atoms): 1,966 to 6,242 s each on 4 vCPUs (AMD EPYC, Intel Xeon).", "r²SCAN relaxation, 128 runs (160 atoms): 118 to 1,112 s each on 16 vCPUs (AMD EPYC, Intel Xeon).", "HSE06 single point, 4 runs (160 atoms): 519 to 1,405 s each on 16 vCPUs (AMD EPYC, Intel Xeon)."]}